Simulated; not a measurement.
{"formula": "TmAu2In", "space_group": "Fm-3m", "property": "surface energy and work function", "of": {"face": "(1 1 1)", "terminations": ["In, with Au at 0.99 Å beneath it as cut", "Au, with Tm at 0.99 Å beneath it as cut"]}, "method": {"name": "r²SCAN on a slab", "program": "our DFT code", "known_error": "In our r²SCAN tests, work functions were 0.2 eV too low on average and up to 0.7 (37 faces of 16 crystals), and five elements' mean surface energies within 21% of measurement; compounds' are untested."}, "notes": ["The surface stress is rough: in our test on one face of a metal, it went from 0.8 to 1.9 N/m with the mesh and the thickness.", "The cut breaks 19.5 Au–In (2.98 Å), 14.6 Au–Au (3.44 Å), 14.6 Tm–In (3.44 Å) and 9.8 Tm–Au (2.98 Å) bonds per nm², for the two new faces together.", "The slab's two sides differ, so its energy and stress are their means, and any pair of numbers is in the order of the terminations.", "The slab is bare and stoichiometric. A learned potential (PET-OMat) chose its cut and starting positions, from which r²SCAN relaxed it, with its middle held. A reconstruction may have been missed, and no other thickness was tried.", "The values leave out spin–orbit coupling.", "The remaining notes are on the crystal's structure and ground state.", "Tm is calculated as trivalent, with its 4f electrons held in the core, so their moment and levels are left out. Its PAW file is pslibrary's, regenerated with an added f projector that was set by agreement with VASP.", "The ground state's values with spin–orbit coupling are our DFT code's without it, plus the changes that VASP finds in r²SCAN, since our DFT code can't add it with our PAW files that hold 4f electrons in the core."], "structure": {"cell": {"a": 6.879}, "sites": [["Tm", "4a", 0, 0, 0], ["Au", "8c", 0.25, 0.25, 0.25], ["In", "4b", 0.5, 0.5, 0.5]], "relaxed_in": "r²SCAN", "starting_structure": "a measured one from the Crystallography Open Database", "slab": {"atoms": 16, "thickness_A": 15.9, "surface_cell": {"a": 4.86, "b": 4.86, "gamma": 120.0}}}, "values": {"mean_surface_energy_J_per_m2": 1.1, "work_function_eV": [4.4, 4.32], "mean_tensile_surface_stress_averaged_over_directions_N_per_m": 1.6, "outer_atoms_move_out_from_slab_middle_A": [{"In": -0.14}, {"Au": -0.33}]}, "ground_state": {"method": "r²SCAN", "program": "our DFT code", "energy_above_hull_meV_per_atom": 0, "magnetic_order_without_4f_moments": "none"}, "notes_on_the_results": {"notes": ["Another cut of this face gives 1.08 J/m²."]}, "run_times": {"this_property": ["The learned potential PET-OMat, first guess at the structure, which DFT may not use (4 atoms): 6 s on 4 vCPUs (AMD EPYC).", "The learned potential PET-OMat, screening and relaxations of candidate slabs, 3 runs (at most 112 atoms): from 30 s (1 face) to 1.9 min (8 faces) on 16 vCPUs (AMD EPYC), summing to 3.0 min.", "Our DFT code, r²SCAN relaxation in a fixed cell, 5 runs (cell with vacuum): from 19 s (16 atoms, 64 k-points, 5 steps) to 2.2 min (32 atoms, 40 k-points, 5 steps) on 16 vCPUs (Intel Xeon), summing to 4.8 min.", "Our DFT code, r²SCAN single point, 6 runs: from 20 s (16 atoms, 144 k-points, cell with vacuum) to 1.8 min (32 atoms, 84 k-points, cell with vacuum) on 16 vCPUs (Intel Xeon), summing to 6.4 min.", "Our DFT code, r²SCAN single point, 3 runs (4 atoms): from 55 s (2,448 k-points) to 97 s (2,592 k-points) on 4 vCPUs (Intel Xeon), summing to 3.5 min.", "Together these used 4.0 vCPU-hours.", "These runs were for 5 cuts of its faces together."]}}